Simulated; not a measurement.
{"title": "Electromigration barriers: the Ni vacancy on NiAl(110)", "crystal": {"formula": "NiAl", "structure": "CsCl type", "space group": "Pm-3m (221)", "r²SCAN conventional cell's edges in Å, and its angles": [2.864, 2.864, 2.864, 90.0, 90.0, 90.0]}, "face": "An ideal cut, bare and relaxed, with no search for a reconstruction or segregation. It has Al and Ni outermost. Of the 5 densest lattice planes that were compared, this has the lowest r²SCAN surface energy, as the mean of a cut's two sides.", "method": "Plane-wave PAW DFT, in a periodic slab of 80 atoms, 8.2 Å thick, with its lowest layers held, about 15 Å of vacuum and a dipole correction, at the perfect crystal's lattice at 0 K, with no spin–orbit coupling or zero-point energy. The learned potential PET-MAD proposed the starting structures, and gives none of the values. Structures and vibrations are r²SCAN's, without spin, with 0.25 eV of Gaussian smearing and k-points about 0.21 Å⁻¹ apart. Energies are single points on an interpolated mesh that is twice as fine, extrapolated from 0.15 eV of smearing to none, each with a search for lower electronic and magnetic states at 0.32 Å⁻¹. PBEsol and RPBE take those structures, scaled to their own volumes of the crystal. The smooth cutoff's middle is 480 eV in r²SCAN and 360 eV in the others. The vibrations of the saddle of hop 1, the saddle of hop 4 and the saddle of hop 5 were run separately, in 14 minutes on an H100, and aren't among its listed runs.", "lab_check": "This method missed its lab check. The main method differed from 11 measured barriers of a metal's own adatom, on faces of Al, Cu, Ir, Rh and W, by 22% on average (9 too high), and gave no value for 1 more. Our limit for passing is 20%. Vacancies, formation energies and compounds' faces are unchecked.", "our_tests": "In r²SCAN, on pure metals, larger slabs moved 47 defects' easiest barriers on average by 5% of their mean size (0.29 eV at most, and 8 by over 10%), their formation energies by 10% (0.22 eV, and 22), and 39 activation energies by 4% (0.28 eV, and 7). Denser k-points moved barriers and activation energies by under 1% on average, and δD's prefactor by up to twofold. Compounds' faces weren't tested so. A search can miss a lower form or route. ", "about": "As this defect travels it carries 1 Ni atom the other way. A migration barrier is the highest saddle of the lowest route found on which the defect advances without end, over the lowest form that has the same atoms, which needn't lie on that route. How much it carries depends on its number too, so the activation energy adds its formation energy, with atoms taken from or given to the bulk. That is an effective energy at 300 °C, with the chemical potentials that the bulk's single defects set at the exact composition. δD is its number per area in equilibrium, with its vibrations' entropy, times its diffusion coefficient and an atom's volume, on a terrace with no steps or thermal expansion. Neither δD nor the activation energy is given where it forms for under 0.15 eV in this slab, since a face with so cheap a defect wouldn't stay as it was cut. Rates are from classical harmonic transition-state theory, with the forms in equilibrium with each other, and are poor for barriers under about 0.15 eV. All methods use r²SCAN's vibrations of all the free atoms, in which any mode under 0.5 THz counts as that, but for a saddle's unstable one. Diffusion is that of a walk on the listed hops. A hop with no prefactor of its own takes that of r²SCAN's limiting one, and a form with no vibrations of its own takes the entropy of r²SCAN's lowest. The walk's count of parallel paths can be threefold off. The temperatures stand for a working chip, an accelerated test and the hottest step in making its wiring, at zero pressure. The current's force isn't calculated here. Lengths are in Å, volumes in Å³, charges in e and moments in μB. Bader charges are rough, and are left out where the program found their basins unstable.", "search": {"about": "The potential tried hops of near atoms of either element into an empty site, and of two in a chain where one alone fell back. The defect had to stay within about 5 Å across, with at most three further misplaced atoms or empty sites, and no deeper than 1.6 Å. It sought no saddle over 7 eV. r²SCAN screened the likely hops by single points, and refined the lowest routes by climbing-image elastic bands.", "on the potential": {"forms": 6, "elastic bands": 15}, "in r²SCAN": {"single points": 11, "relaxations": 4, "elastic bands": 6}}, "supercell": [[5.7275, -8.0999, 0.0], [5.7275, 8.0999, 0.0], [0.0, 0.0, 23.0]], "top layers of the clean face, in r²SCAN": {"Al": {"mean Bader charge": 1.49}, "Ni": {"mean Bader charge": -1.78}}, "forms, with energies over each method's lowest": [{"form": 1, "energy, eV": {"r²SCAN": 0.0, "PBEsol": 0.0, "RPBE": 0.0}, "in r²SCAN": {"parts": [{"part": "Ni vacancy", "site's depth under the top": 0.2, "neighbours": {"Al": "2 at 2.29, 4 at 2.49", "Ni": "2 at 2.82, 2 at 2.98"}, "neighbours in the perfect cell": {"Al": "2 at 2.39, 4 at 2.49", "Ni": "2 at 2.81, 2 at 2.86"}, "neighbours' mean Bader charges": {"Al": 1.53, "Ni": -2.06}}], "structure": {"elements, in order": "Al16Ni16Al24Ni23", "positions": [[1.4319, 2.025, 6.5], [1.4319, 0.0, 8.525], [4.2956, -2.025, 6.5], [4.2956, -4.05, 8.525], [4.2956, 2.025, 6.5], [4.2956, 0.0, 8.525], [4.2956, 6.075, 6.5], [4.2956, 4.05, 8.525], [7.1594, -2.025, 6.5], [7.1594, -4.05, 8.525], [7.1594, 2.025, 6.5], [7.1594, 0.0, 8.525], [1.4319, -2.025, 6.5], [7.1594, 4.05, 8.525], [4.2956, -6.075, 6.5], [10.0232, 0.0, 8.525], [0.0, 0.0, 6.5], [5.7275, -6.075, 8.525], [2.8638, -4.05, 6.5], [2.8638, -2.025, 8.525], [2.8638, 0.0, 6.5], [2.8638, 2.025, 8.525], [2.8638, 4.05, 6.5], [8.5913, -2.025, 8.525], [5.7275, -4.05, 6.5], [5.7275, -2.025, 8.525], [5.7275, 0.0, 6.5], [5.7275, 2.025, 8.525], [5.7275, 4.05, 6.5], [5.7275, 6.075, 8.525], [8.5913, 0.0, 6.5], [8.5913, 2.025, 8.525], [1.4311, 2.0225, 10.5443], [1.4039, 0.0005, 12.6749], [1.4774, 1.9992, 14.6218], [4.2952, -2.0249, 10.5364], [4.2874, -4.0513, 12.5794], [4.3207, -2.0533, 14.6816], [4.2954, 2.0247, 10.5366], [4.3184, 0.0001, 12.5477], [4.32, 2.0525, 14.6818], [4.2963, 6.0771, 10.5442], [4.2876, 4.0509, 12.5792], [4.2498, 6.0985, 14.622], [7.1598, -2.0251, 10.5362], [7.1676, -4.0511, 12.5791], [7.1343, -2.0536, 14.6821], [7.1599, 2.0249, 10.5365], [7.1368, -0.0001, 12.5484], [7.1347, 2.0528, 14.6827], [1.4312, -2.0226, 10.5445], [7.1674, 4.0506, 12.5794], [1.477, -2.0004, 14.6216], [4.2962, -6.0774, 10.5443], [10.052, 0.0, 12.6769], [4.2493, -6.0997, 14.6225], [-0.0006, -0.0004, 10.6109], [5.7275, -6.0642, 12.5444], [2.8636, -4.0497, 10.5479], [2.8733, -2.0089, 12.5388], [2.8632, -4.0495, 14.4937], [2.8482, -0.0003, 10.5656], [2.8731, 2.0084, 12.5378], [2.9848, -0.0005, 14.4736], [2.8637, 4.0499, 10.5476], [8.5823, -2.0087, 12.5377], [2.8636, 4.0492, 14.4931], [5.7275, -4.0494, 10.5538], [5.7275, -2.0405, 12.5462], [5.7276, -4.1325, 14.5017], [5.7279, -0.0004, 10.5229], [5.7276, 2.0403, 12.5476], [5.7271, -0.0002, 14.4824], [5.7276, 4.0494, 10.5539], [5.7276, 6.0647, 12.5439], [5.7275, 4.1311, 14.5022], [8.607, -0.0003, 10.5659], [8.5821, 2.0082, 12.5379], [8.4701, -0.0005, 14.4755]]}}}, {"form": 2, "energy, eV": {"r²SCAN": 1.47, "PBEsol": 1.41, "RPBE": 1.26}, "in r²SCAN": {"parts": [{"part": "Ni vacancy", "site's depth under the top": 0.2}, {"part": "Al on Ni's site", "site's depth under the top": 0.2}, {"part": "Ni on Al's site", "site's depth under the top": 0.0}], "the parts' distances from each other, from an antisite's lattice site": [4.05, 2.49, 2.49]}}, {"form": 3, "energy, eV": {"r²SCAN": 1.59, "PBEsol": 1.53, "RPBE": 1.37}, "in r²SCAN": {"parts": [{"part": "Ni vacancy", "site's depth under the top": 0.2}, {"part": "Al on Ni's site", "site's depth under the top": 0.2}, {"part": "Ni on Al's site", "site's depth under the top": 0.0}], "the parts' distances from each other, from an antisite's lattice site": [2.86, 2.49, 2.49], "other atoms far off any site, with that distance": [["Al", 0.61]]}}], "hops, with energies likewise": [{"hop": 1, "from form": 2, "to form": 2, "moves": ["Al goes 2.26 Å, from Al's site to Ni's site", "Al goes 2.26 Å, from Ni's site to Al's site"], "saddle, eV": {"r²SCAN": 1.79, "PBEsol": 1.67, "RPBE": 1.52}, "r²SCAN Vineyard prefactor from form 1, THz": 61.0}, {"hop": 2, "from form": 1, "to form": 2, "moves": ["Al goes 2.35 Å, from Al's site to Ni's site", "Ni goes 2.35 Å, from Ni's site to Al's site"], "saddle, eV": {"r²SCAN": 1.9, "PBEsol": 1.8, "RPBE": 1.61}, "r²SCAN Vineyard prefactor from form 1, THz": 16.0}, {"hop": 3, "from form": 1, "to form": 1, "moves": ["Ni goes 3.11 Å, from Ni's site to Ni's site"], "saddle, eV": {"r²SCAN": 2.16, "PBEsol": 2.03, "RPBE": 1.84}, "r²SCAN Vineyard prefactor from form 1, THz": 75.0}, {"hop": 4, "from form": 3, "to form": 3, "moves": ["Al goes 3.03 Å, from Ni's site to Ni's site"], "saddle, eV": {"r²SCAN": 2.19, "PBEsol": 2.01, "RPBE": 1.89}, "r²SCAN Vineyard prefactor from form 1, THz": 51.0}, {"hop": 5, "from form": 1, "to form": 3, "moves": ["Ni goes 2.58 Å, from Ni's site to Al's site", "Al goes 2.57 Å, from Al's site to Ni's site"], "saddle, eV": {"r²SCAN": 2.22, "PBEsol": 2.17, "RPBE": 1.85}, "r²SCAN Vineyard prefactor from form 1, THz": 44.0}], "directions": {"along [001]": {"the hops in one period of r²SCAN's route, each in some orientation and sense": [3], "limiting hop": {"r²SCAN": 3, "PBEsol": 3, "RPBE": 3}, "migration barrier, eV": {"r²SCAN": 2.16, "PBEsol": 2.03, "RPBE": 1.84, "spread": "0.31 eV, or 16% of their mean size"}, "activation energy, with its formation, eV": {"r²SCAN": 2.89, "PBEsol": 2.72, "RPBE": 2.56, "spread": "0.33 eV, or 12% of their mean size"}, "rates": {"r²SCAN unstable mode, i THz": 4.3, "r²SCAN Vineyard prefactor from form 1, in the fixed cell, THz": 75.0, "log10 of the passages over one such saddle each way, per second, over the number of defects in the lowest form": {"100 °C": {"r²SCAN": -15.3, "PBEsol": -13.5, "RPBE": -11.0, "spread": 4.3}, "300 °C": {"r²SCAN": -5.1, "PBEsol": -4.0, "RPBE": -2.3, "spread": 2.8}, "400 °C": {"r²SCAN": -2.3, "PBEsol": -1.3, "RPBE": 0.1, "spread": 2.4}}}, "log10 of the defect's own diffusion coefficient at 300 °C, in cm²/s": {"r²SCAN": -20.1, "PBEsol": -19.1, "RPBE": -17.3}, "log10 of δD, in cm³/s": {"100 °C": {"r²SCAN": -48.0, "PBEsol": -45.7, "RPBE": -43.5, "spread": 4.5}, "300 °C": {"r²SCAN": -34.4, "PBEsol": -32.9, "RPBE": -31.4, "spread": 3.0}, "400 °C": {"r²SCAN": -30.6, "PBEsol": -29.3, "RPBE": -28.1, "spread": 2.5}}, "limiting saddle, in r²SCAN": {"moving atoms": [{"element": "Ni", "off the straight line": 0.14, "neighbours": {"Al": "1 at 2.21, 2 at 2.32"}, "Bader charge": -1.28}], "structure": {"elements, in order": "Al16Ni16Al24Ni23", "positions": [[1.4319, 2.025, 6.5], [1.4319, 0.0, 8.525], [4.2956, -2.025, 6.5], [4.2956, -4.05, 8.525], [4.2956, 2.025, 6.5], [4.2956, 0.0, 8.525], [4.2956, 6.075, 6.5], [4.2956, 4.05, 8.525], [7.1594, -2.025, 6.5], [7.1594, -4.05, 8.525], [7.1594, 2.025, 6.5], [7.1594, 0.0, 8.525], [1.4319, -2.025, 6.5], [7.1594, 4.05, 8.525], [4.2956, -6.075, 6.5], [10.0232, 0.0, 8.525], [0.0, 0.0, 6.5], [5.7275, -6.075, 8.525], [2.8638, -4.05, 6.5], [2.8638, -2.025, 8.525], [2.8638, 0.0, 6.5], [2.8638, 2.025, 8.525], [2.8638, 4.05, 6.5], [8.5913, -2.025, 8.525], [5.7275, -4.05, 6.5], [5.7275, -2.025, 8.525], [5.7275, 0.0, 6.5], [5.7275, 2.025, 8.525], [5.7275, 4.05, 6.5], [5.7275, 6.075, 8.525], [8.5913, 0.0, 6.5], [8.5913, 2.025, 8.525], [1.4319, 2.043, 10.5265], [1.4319, 0.0, 12.4094], [1.4319, 2.3201, 14.7497], [4.2784, -2.0285, 10.5557], [4.2956, -4.05, 12.5422], [4.2374, -1.9488, 14.6559], [4.2784, 2.0285, 10.5557], [4.2038, 0.0, 12.669], [4.2374, 1.9488, 14.6559], [4.3128, 6.0714, 10.5557], [4.2957, 4.05, 12.5422], [4.3539, 6.1511, 14.6558], [7.1594, -2.006, 10.5615], [7.1594, -3.9811, 12.6007], [7.1594, -2.0272, 14.6806], [7.1594, 2.006, 10.5615], [7.1594, 0.0, 12.5409], [7.1594, 2.0272, 14.6806], [1.4319, -2.043, 10.5265], [7.1594, 3.9811, 12.6007], [1.4319, -2.3202, 14.7497], [4.3128, -6.0714, 10.5557], [10.115, 0.0, 12.669], [4.354, -6.1512, 14.6559], [-0.0262, 0.0, 10.5254], [5.7852, -6.0546, 12.5714], [2.8553, -4.075, 10.5455], [2.806, -2.0454, 12.5714], [2.9556, -4.1109, 14.4962], [2.89, 0.0, 10.5254], [2.8061, 2.0453, 12.5714], [1.4319, -0.0001, 14.6161], [2.8553, 4.075, 10.5455], [8.6477, -1.9913, 12.5722], [2.9556, 4.1108, 14.4961], [5.7359, -4.025, 10.5455], [5.6711, -1.9914, 12.5722], [5.6357, -3.9891, 14.4961], [5.6995, 0.0, 10.5683], [5.6711, 1.9913, 12.5722], [5.7967, 0.0, 14.4636], [5.7359, 4.025, 10.5455], [5.7853, 6.0546, 12.5714], [5.6357, 3.9891, 14.4962], [8.6193, 0.0, 10.5683], [8.6477, 1.9913, 12.5722], [8.5221, 0.0, 14.4635]]}}}, "across [001]": {"the hops in one period of r²SCAN's route, each in some orientation and sense": [2, 1, 2], "limiting hop": {"r²SCAN": 2, "PBEsol": 2, "RPBE": 2}, "migration barrier, eV": {"r²SCAN": 1.9, "PBEsol": 1.8, "RPBE": 1.61, "spread": "0.29 eV, or 16% of their mean size"}, "activation energy, with its formation, eV": {"r²SCAN": 2.63, "PBEsol": 2.49, "RPBE": 2.32, "spread": "0.31 eV, or 12% of their mean size"}, "rates": {"r²SCAN unstable mode, i THz": 2.5, "r²SCAN Vineyard prefactor from form 1, in the fixed cell, THz": 16.0, "log10 of the passages over one such saddle each way, per second, over the number of defects in the lowest form": {"100 °C": {"r²SCAN": -12.4, "PBEsol": -11.1, "RPBE": -8.5, "spread": 3.9}, "300 °C": {"r²SCAN": -3.5, "PBEsol": -2.6, "RPBE": -0.9, "spread": 2.6}, "400 °C": {"r²SCAN": -1.0, "PBEsol": -0.3, "RPBE": 1.2, "spread": 2.2}}}, "log10 of the defect's own diffusion coefficient at 300 °C, in cm²/s": {"r²SCAN": -18.3, "PBEsol": -17.4, "RPBE": -15.7}, "log10 of δD, in cm³/s": {"100 °C": {"r²SCAN": -44.9, "PBEsol": -43.0, "RPBE": -40.7, "spread": 4.2}, "300 °C": {"r²SCAN": -32.5, "PBEsol": -31.3, "RPBE": -29.8, "spread": 2.7}, "400 °C": {"r²SCAN": -29.1, "PBEsol": -28.0, "RPBE": -26.8, "spread": 2.3}}, "limiting saddle, in r²SCAN": {"moving atoms": [{"element": "Al", "off the straight line": 0.07, "neighbours": {"Ni": "1 at 2.38, 1 at 2.46, 1 at 2.79", "Al": "1 at 2.61, 1 at 2.66, 1 at 2.74, 1 at 3.03"}, "Bader charge": 0.95}, {"element": "Ni", "off the straight line": 0.19, "neighbours": {"Al": "1 at 2.38, 1 at 2.40, 1 at 2.51", "Ni": "1 at 2.44, 1 at 2.46, 1 at 2.90"}, "Bader charge": -1.1}], "structure": {"elements, in order": "Al16Ni16Al24Ni23", "positions": [[1.4319, 2.025, 6.5], [1.4319, 0.0, 8.525], [4.2956, -2.025, 6.5], [4.2956, -4.05, 8.525], [4.2956, 2.025, 6.5], [4.2956, 0.0, 8.525], [4.2956, 6.075, 6.5], [4.2956, 4.05, 8.525], [7.1594, -2.025, 6.5], [7.1594, -4.05, 8.525], [7.1594, 2.025, 6.5], [7.1594, 0.0, 8.525], [1.4319, -2.025, 6.5], [7.1594, 4.05, 8.525], [4.2956, -6.075, 6.5], [10.0232, 0.0, 8.525], [0.0, 0.0, 6.5], [5.7275, -6.075, 8.525], [2.8638, -4.05, 6.5], [2.8638, -2.025, 8.525], [2.8638, 0.0, 6.5], [2.8638, 2.025, 8.525], [2.8638, 4.05, 6.5], [8.5913, -2.025, 8.525], [5.7275, -4.05, 6.5], [5.7275, -2.025, 8.525], [5.7275, 0.0, 6.5], [5.7275, 2.025, 8.525], [5.7275, 4.05, 6.5], [5.7275, 6.075, 8.525], [8.5913, 0.0, 6.5], [8.5913, 2.025, 8.525], [1.437, 2.0248, 10.5463], [1.4673, -0.0573, 12.5145], [0.5233, 0.5697, 14.9222], [4.3022, -2.0262, 10.5356], [4.3756, -4.0605, 12.6864], [4.253, -2.0288, 14.6215], [4.263, 2.029, 10.5721], [4.2807, 0.0225, 12.563], [4.2757, 2.0336, 14.681], [4.2866, 6.0783, 10.5304], [4.286, 4.0437, 12.5352], [4.3177, 6.1411, 14.6365], [7.1595, -2.0062, 10.5421], [7.1556, -4.014, 12.6239], [7.1584, -2.0764, 14.6371], [7.1623, 2.0286, 10.5462], [7.1491, 0.0199, 12.5697], [7.1086, 2.0303, 14.6896], [1.4367, -2.0433, 10.5217], [7.134, 4.0373, 12.5266], [1.4199, -2.0077, 14.644], [4.3151, -6.0726, 10.5648], [10.0563, 0.0119, 12.6493], [4.2031, -5.9275, 14.673], [-0.0068, -0.0048, 10.5654], [5.7745, -6.1473, 12.5484], [2.9018, -4.0593, 10.5721], [2.8762, -2.0619, 12.5316], [2.7235, -4.0147, 14.4429], [2.8708, -0.0107, 10.5225], [2.7885, 2.0318, 12.6479], [2.874, 0.001, 14.4804], [2.8342, 4.0583, 10.5551], [8.6025, -1.9846, 12.5414], [3.0056, 4.1191, 14.4783], [5.7348, -4.0376, 10.5891], [5.7181, -1.9851, 12.5248], [6.6009, -5.1902, 14.6361], [5.717, 0.0185, 10.5429], [5.7155, 2.0281, 12.5644], [5.7046, -0.0547, 14.4967], [5.7105, 4.0399, 10.5204], [5.7203, 6.0492, 12.4982], [5.7078, 4.0947, 14.464], [8.6041, 0.0156, 10.5629], [8.6086, 2.039, 12.5672], [8.5223, 0.0185, 14.4838]]}}}}, "for reference, copper's vacancy on (111), calculated alike": {"migration barrier, eV": {"r²SCAN": 0.74, "PBEsol": 0.75, "RPBE": 0.63}, "activation energy, with its formation, eV": {"r²SCAN": 1.61, "PBEsol": 1.68, "RPBE": 1.35}}, "run_times": ["r²SCAN relaxation of the crystal, and its stresses in each functional, in the DFT code (2 atoms): 17 s on 16 vCPUs (AMD EPYC).", "r²SCAN relaxation of the clean face in the DFT code (10 atoms): 8 s on 16 vCPUs (AMD EPYC).", "r²SCAN relaxation, 5 runs (79 to 80 atoms): 9 to 19 s each on one H200.", "r²SCAN single point, with a search for lower electronic states, in the DFT code, 9 runs (79 to 80 atoms): 19 to 31 s each on one H200.", "PBEsol single point, with a search for lower electronic states, in the DFT code, 9 runs (79 to 80 atoms): 13 to 20 s each on one H200.", "RPBE single point, with a search for lower electronic states, in the DFT code, 9 runs (79 to 80 atoms): 12 to 19 s each on one H200.", "r²SCAN vibrations in the DFT code, 4 runs (79 to 80 atoms): 23 to 315 s each on one H200.", "search for forms and paths on a learned potential (79 atoms): 248 s on 16 vCPUs (AMD EPYC).", "r²SCAN single points on proposed structures in the DFT code, 2 runs (79 atoms): 15 s each on one H200.", "r²SCAN climbing-image elastic band in the DFT code, 6 runs (79 atoms): 23 to 42 s each on one H200."]}